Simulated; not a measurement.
{"formula": "Li2AuSn2", "space_group": "I4_1/amd", "property": "electric field gradients and quadrupole couplings", "method": {"name": "r²SCAN", "program": "dft", "known_error": "These runs use's own PAW data, which differ from the ground state's."}, "notes": ["The gradients are for atoms at rest. Vzz is the tensor's principal value of largest size. A coupling is the size of eQVzz/h, for the isotope's tabulated quadrupole moment Q (Stone, IAEA, INDC(NDS)-0833, 2021).", "Spin–orbit coupling is left out, which can move the gradients at and beside Au and Sn. In our tests it moved some heavy elements' by next to nothing, and Bi's in Bi₂Se₃ by over half."], "caution": "Some of these results are doubtful; see the notes after them.", "structure": {"origin_choice": 2, "cell": {"a": 4.582, "c": 19.755}, "sites": [["Li", "8e", 0, 0.25, 0.0511], ["Au", "4a", 0, 0.75, 0.125], ["Sn", "8e", 0, 0.25, 0.202]], "relaxed_in": "r²SCAN", "starting_structure": "a calculated one from the Materials Project"}, "values": {"sites": {"Li": {"Vzz_1e21_V_per_m2": -0.07, "asymmetry": 0.92, "isotope": "7Li", "quadrupole_coupling_size_MHz": 0.068, "highest_NQR_line_MHz": 0.039}, "Au": {"Vzz_1e21_V_per_m2": 0.54, "asymmetry": 0.0, "Vzz_axis": "along c", "isotope": "197Au", "quadrupole_coupling_size_MHz": 7.11, "highest_NQR_line_MHz": 3.56}, "Sn": {"Vzz_1e21_V_per_m2": 9.3, "asymmetry": 0.72}}}, "ground_state": {"method": "r²SCAN", "program": "dft", "energy_above_hull_meV_per_atom": 0, "magnetic_order": "none"}, "notes_on_the_results": {"notes": ["At Au, a coarser mesh of k-points changes the gradient by 13%.", "By Löwdin's projections in the DFT code, Au's d orbitals hold 9.70 electrons, and dxy + dx²−y² − (dxz + dyz)/2 − dz² is −0.01, with z along the axis of Vzz. These counts move charge from anions to cations, so they compare only between sites with like neighbours, and to about 0.03 electron. A positive imbalance makes Vzz more positive, but uneven p orbitals, which aren't counted, often outweigh it.", "The gradient at Au is less sure than the known error says. Those of linear gold(I) were 11 to 38% too small, and those of square-planar gold(III) up to 1.9 mm/s off, most of all where the measured one is near zero.", "At Li and Sn, a coarser mesh of k-points may change the gradient by up to a quarter, or by 0.04 × 10²¹ V/m² where it is small.", "Where the asymmetry is near 1, Vzz's sign and axis say little."]}, "run_times": {"this_property": ["r²SCAN single point with electric field gradients (10 atoms, 1,944 k-points): 2.2 min on 4 vCPUs (Intel Xeon).", "r²SCAN single point with electric field gradients on a coarser k-mesh as a check (10 atoms, 1,125 k-points): 60 s on 4 vCPUs (Intel Xeon).", "r²SCAN single point (10 atoms, 512 k-points): 23 s on 4 vCPUs (AMD EPYC).", "Together these used 14 vCPU-minutes."]}}